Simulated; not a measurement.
{"formula": "Na3Hg2IrO6", "space_group": "C2/m", "property": "band gap", "method": {"name": "HSE06, without phonons or spin–orbit coupling", "program": "dft", "known_error": "In our one test on a magnet of a 4d or 5d metal HSE06's gap was about 2 eV wider than the measured one, and in 44 magnetic insulators of 3d metals it missed by 0.7 eV on average."}, "notes": ["Whether the gap is direct is judged in the zone of the magnetic cell, which is twice as large as the crystal's primitive cell and folds its bands.", "HSE06 with spin–orbit coupling isn't set up here for magnets.", "Spin–orbit coupling, which is left out, may change this gap.", "An atomic sphere holds only a third to three quarters of a 4d or 5d ion's spin.", "The remaining notes are on the crystal's structure and ground state.", "Without a U, r²SCAN can turn an insulating oxide or halide with moments into a metal.", "The magnetic orders were compared without spin–orbit coupling, which is strong on Ir, and can change which is lowest.", "r²SCAN can give a metal moments that are too large, or that the real one lacks, and can choose the wrong order."], "caution": "Some of these results are doubtful; see the notes after them.", "values": {"band_gap_eV": 0.82, "gap_type": "direct", "least_direct_gap_eV": 0.82, "band_gap_with_spin_orbit_eV": null, "sizes_of_the_largest_moments_within_atomic_spheres_μB": {"Ir": 0.93, "O": 0.1}}, "structure": {"cell": {"a": 6, "b": 10.042, "c": 5.662, "beta": 113.79}, "sites": [["Na", "2a", 0, 0, 0], ["Na", "4g", 0, 0.3314, 0], ["Hg", "4h", 0, 0.1686, 0.5], ["Ir", "2d", 0, 0.5, 0.5], ["O", "4i", 0.2924, 0, 0.6923], ["O", "8j", 0.2052, 0.359, 0.7266]], "relaxed_in": "r²SCAN", "starting_structure": "a calculated one, made by putting other elements into a structure from the Materials Project or the Crystallography Open Database and relaxing it with the learned potential PET-OMat"}, "ground_state": {"method": "r²SCAN", "program": "dft", "energy_above_hull_meV_per_atom": 49, "band_gap_eV": 0.0, "band_gap_with_spin_orbit_eV": 0.0, "magnetic_order": "antiferromagnetic"}, "notes_on_the_results": {"notes": ["HSE06 can hold up moments and open a false gap in a compound of a 4d or 5d metal that is really a metal, as many ruthenates and molybdates are.", "The structure was relaxed as a metal's, since r²SCAN leaves it no gap.", "The remaining notes are on the crystal's structure and ground state.", "By the formula's charges, its Ir has four 5d electrons, and in an octahedron spin–orbit coupling usually leaves such an ion with no moment (J = 0). So the real crystal may well have no moments on Ir, and no order of them. In our tests K₂OsBr₆ and Ba₂YIrO₆ kept their moments even with the coupling, though both are really non-magnetic (Warzanowski et al., doi:10.1103/PhysRevB.108.125120, 2023; and Hammerath et al., arXiv:1707.06027, 2017)."]}, "run_times": {"this_property": ["HSE06 single point with band energies, 5 runs (24 atoms, 75 k-points, spin-polarised): from 52 s (bands at 17 k-points) to 2.6 min (bands at 15 k-points) on 32 vCPUs, summing to 7.4 min.", "PBEsol+U single point, 2 runs (24 atoms, 12 k-points, spin-polarised): 12 to 15 s each on 4 vCPUs (Intel Xeon).", "PBEsol+U search for the lowest filling of the orbitals (24 atoms, 12 k-points, spin-polarised, light settings): 85 s on 4 vCPUs (Intel Xeon).", "Together these used 4.1 vCPU-hours."]}}